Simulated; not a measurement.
{"formula": "Cs2GaH3P4O14", "space_group": "P2_1/c", "property": "electric field gradients and quadrupole couplings", "method": {"name": "r²SCAN", "program": "dft", "known_error": "In our tests on 74 crystals, 83 quadrupole couplings of various elements lay typically 10% from the measured ones, and within 25% four times in five, though small ones can be far off."}, "notes": ["The gradients are for atoms at rest. Vzz is the tensor's principal value of largest size. A coupling is the size of eQVzz/h, for the isotope's tabulated quadrupole moment Q (Stone, IAEA, INDC(NDS)-0833, 2021). A site's number counts its element's sites in the structure's order.", "Our tests had no ²H. Where water or a CH₃, NH₃ or NH₄ group turns, a measured coupling is an average, and can be far smaller.", "The remaining notes are on the crystal's structure and ground state.", "The gap in r²SCAN is typically 20 to 30% too narrow, by our tests."], "caution": "Some of these results are doubtful; see the notes after them.", "values": {"sites": {"Cs": {"Vzz_1e21_V_per_m2": -5.0, "asymmetry": 0.32, "isotope": "133Cs", "quadrupole_coupling_size_MHz": 0.414, "highest_NQR_line_MHz": 0.088}, "Ga": {"Vzz_1e21_V_per_m2": 1.32, "asymmetry": 0.45, "Vzz_axis": "at 52° to its shortest bond (to O)", "isotope": "69Ga", "quadrupole_coupling_size_MHz": 5.45, "highest_NQR_line_MHz": 2.82}, "H1": {"Vzz_1e21_V_per_m2": 0.47, "asymmetry": 0.57, "isotope": "2H", "quadrupole_coupling_size_MHz": 0.033, "highest_NQR_line_MHz": 0.029}, "H2": {"Vzz_1e21_V_per_m2": 2.27, "asymmetry": 0.12, "isotope": "2H", "quadrupole_coupling_size_MHz": 0.157, "highest_NQR_line_MHz": 0.122}, "P1": {"Vzz_1e21_V_per_m2": 5.66, "asymmetry": 0.83}, "P2": {"Vzz_1e21_V_per_m2": 5.11, "asymmetry": 0.28}, "O1": {"Vzz_1e21_V_per_m2": 9.9, "asymmetry": 0.38, "isotope": "17O", "quadrupole_coupling_size_MHz": 6.13, "highest_NQR_line_MHz": 1.79}, "O2": {"Vzz_1e21_V_per_m2": 11.4, "asymmetry": 0.79, "isotope": "17O", "quadrupole_coupling_size_MHz": 7.03, "highest_NQR_line_MHz": 1.92}, "O3": {"Vzz_1e21_V_per_m2": 9.57, "asymmetry": 0.36, "isotope": "17O", "quadrupole_coupling_size_MHz": 5.92, "highest_NQR_line_MHz": 1.74}, "O4": {"Vzz_1e21_V_per_m2": 10.1, "asymmetry": 0.46, "isotope": "17O", "quadrupole_coupling_size_MHz": 6.24, "highest_NQR_line_MHz": 1.8}, "O5": {"Vzz_1e21_V_per_m2": 13.0, "asymmetry": 0.46, "isotope": "17O", "quadrupole_coupling_size_MHz": 8.06, "highest_NQR_line_MHz": 2.33}, "O6": {"Vzz_1e21_V_per_m2": 8.58, "asymmetry": 0.04, "isotope": "17O", "quadrupole_coupling_size_MHz": 5.31, "highest_NQR_line_MHz": 1.59}, "O7": {"Vzz_1e21_V_per_m2": 9.26, "asymmetry": 0.67, "isotope": "17O", "quadrupole_coupling_size_MHz": 5.73, "highest_NQR_line_MHz": 1.6}}}, "structure": {"cell": {"a": 5.089, "b": 7.976, "c": 17.003, "beta": 100.11}, "sites": [["Cs", "4e", 0.0214, 0.0936, 0.6356], ["Ga", "2a", 0, 0, 0], ["H", "2d", 0.5, 0, 0.5], ["H", "4e", 0.3443, 0.6869, 0.2321], ["P", "4e", 0.3364, 0.5671, 0.6746], ["P", "4e", 0.4683, 0.2241, 0.958], ["O", "4e", 0.1254, 0.0213, 0.1159], ["O", "4e", 0.2085, 0.7273, 0.7064], ["O", "4e", 0.2, 0.2055, 0.9841], ["O", "4e", 0.3032, 0.6409, 0.4864], ["O", "4e", 0.4382, 0.1395, 0.8714], ["O", "4e", 0.4726, 0.0374, 0.2424], ["O", "4e", 0.474, 0.5899, 0.0545]], "relaxed_in": "r²SCAN", "starting_structure": "a measured one from the Crystallography Open Database"}, "ground_state": {"method": "r²SCAN", "program": "dft", "energy_above_hull_meV_per_atom": 0, "magnetic_order": "none"}, "notes_on_the_results": {"notes": ["By Löwdin's projections, Ga's p orbital along the axis of Vzz holds 0.42 electrons, and the two across it 0.42 each on average. These counts move charge from anions to cations, so they compare only between sites with like neighbours, and to about 0.03 electron. In our tests an imbalance of under 0.2 electron followed the gradient poorly.", "Where the asymmetry is near 1, Vzz's sign and axis say little."]}, "run_times": {"this_property": ["r²SCAN single point with electric field gradients (48 atoms, 64 k-points): 15 s on 16 vCPUs (AMD EPYC).", "r²SCAN single point (48 atoms, 64 k-points): 26 s on 16 vCPUs (AMD EPYC).", "Together these used 11 vCPU-minutes."]}}